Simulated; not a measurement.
{"formula": "MgCd4Te5", "space_group": "I-4m2", "property": "point defect", "of": {"defect": "F on Te's site", "site": ["Te", "4f", 0, 0.5, 0.0484]}, "method": {"name": "r²SCAN+rVV10 supercell at one k-point, searched from several starting structures in PBEsol, corrected for its size, and set against HSE06's band edges", "program": "VASP 6.6.1, with our DFT code for the band edges and the permittivity, and pydefect 0.10.1 for the correction", "known_error": "Twenty donors' levels were 0.15 eV from measured ones on average, but the seven deeper than 0.1 eV were 0.4 off and the worst 1.4; formation energies were 0.5 eV off for Schottky and Frenkel pairs, nearly all in halides, and a like calculation of neutral oxygen vacancies was 0.8 eV off."}, "notes": ["Charges from +1 to −1 were calculated, in a supercell of 50 atoms whose images lie 10.3 Å apart. There, at one mean-value k-point, away from Γ, VASP relaxed 13 defect structures with PBEsol, and then, with r²SCAN+rVV10, the best at each charge that the defect held. A relaxation stops, often at its first step in the second functional, once it is predicted to gain under 4 meV more in the first or 8 meV in the second, and that gain is counted. One that runs out of steps may have up to 50 meV left. The size correction (after Kumagai and Oba) uses a static permittivity of 9.6 to 9.7 by axis. Of three sites it is on the one that is lowest at a charge of +1, by 1.51 and 1.76 eV in PBEsol. Its other charges were started only there, and on another site its levels may differ.", "F₂ is taken as no richer than at 1000 K and 1 bar, and all else is at 0 K.", "Only the nearest neighbours are listed, so longer bonds may be left out.", "The remaining notes are on the crystal's structure and ground state.", "The gap in r²SCAN+rVV10 is typically 20 to 30% too narrow, by our tests.", "With spin–orbit coupling a gap in r²SCAN+rVV10 is usually too narrow, so it needn't be nearer the real one than the gap without."], "values": {"host_band_gap_eV": 1.86, "stable_charges": [1, -1], "transition_levels": [{"charges": "+1/-1", "above_valence_band_eV": 1.34, "below_conduction_band_eV": 0.52}], "formation_energy_with_fermi_level_at_valence_band_top_eV": {"+1": 0.63, "0": 2.39, "-1": 3.31}, "formation_energy_with_fermi_level_in_mid_gap_eV": 1.56, "growth_for_these_energies": {"favours_the_defect": "most", "chemical_potentials_from_elements_at_0_K_eV": {"F": -5.3, "Te": -1.03}, "in_equilibrium_with": ["elemental Cd", "solid CdTe from the Materials Project", "solid MgTe from the Materials Project", "solid MgF₂ from the Materials Project"]}, "capture_of_a_carrier": {"charge_before": 0, "captures": "electron", "zero_phonon_line_eV": 0.94, "relaxation_energy_eV": 1.31, "mean_phonon_energy_meV": null, "huang_rhys_factor": null, "classical_barrier_to_nonradiative_capture_eV": null, "emission_peak_if_radiative_eV": null, "emission_width_at_300_K_eV": null}}, "structure": {"cell": {"a": 4.602, "c": 32.477}, "sites": [["Mg", "2a", 0, 0, 0], ["Cd", "4e", 0, 0, 0.1997], ["Cd", "4e", 0, 0, 0.4009], ["Te", "2c", 0, 0.5, 0.25], ["Te", "4f", 0, 0.5, 0.0484], ["Te", "4f", 0, 0.5, 0.6494]], "relaxed_in": "r²SCAN+rVV10", "starting_structure": "a calculated one, made by putting other elements into a structure from the Materials Project or the Crystallography Open Database and relaxing it with the learned potential PET-OMat"}, "ground_state": {"method": "r²SCAN+rVV10", "program": "our DFT code", "energy_above_hull_meV_per_atom": 1, "magnetic_order": "none"}, "notes_on_the_results": {"notes": ["Aligned by the mean electrostatic potential, HSE06's valence-band top lies 0.23 eV below r²SCAN+rVV10's, and its conduction-band bottom 0.16 eV above r²SCAN+rVV10's, whose gap is 1.47 eV with the supercell's settings. These values leave out spin–orbit coupling, which narrows the ground state's gap by 0.25 eV. Unless it is said below, a deep level stays put while those edges move, so its depth changes by that edge's shift.", "The level (+1/−1) takes more than one electron at once (negative U), and there the charge 0 lies 0.42 eV higher.", "At a charge of +1, it has 2 Mg at 1.92 Å, where Te had 2 Mg at 2.79 Å and 2 Cd at 2.83 Å (of which 2 Cd are now 4.22 to 4.42 Å away), and lies 1.1 Å off the site, and 2 Cd atoms have moved 0.7 to 0.8 Å away from the defect's site. At a charge of −1, it has 2 Mg at 1.91 Å, where Te had 2 Mg at 2.79 Å and 2 Cd at 2.83 Å (of which 2 Cd are now 3.30 to 3.48 Å away), and lies 1.4 Å off the site, and one Cd atom has moved 1.1 Å towards the defect's site.", "These energies put the crystal 1 meV per atom above its competing phases of other formulas, which is within the functional's error, so it is taken as level with them, which narrows the chemical potentials' range or fixes them.", "At a charge of 0 the defect can capture an electron from the conduction-band bottom, which frees 0.94 eV. The atoms then rearrange, by 19.3 amu^½ Å in mass-weighted distance, and give 1.31 eV to phonons, which is more than that, so it gives off no light. Of that relaxation, 0.05 eV is the correction for the cell's size, mostly for the ions' polarisation beyond it. The motion and its forces are only those within the cell. An atom moves by 1.5 Å or more, so that distance is too long if a like site lies nearer. By the forces that set off that motion, the phonons' mean energy is 9 meV, and so the Huang–Rhys factor is 151. The two states' parabolas cross 0.03 eV up, which is the classical barrier to capture without light. Any error in HSE06's gap passes into these energies. This capture is at the level (0/−1), 0.92 eV above the valence-band top and 0.94 eV below the conduction-band bottom. That isn't among the levels above, since the state at a charge of 0 misses being stable by 0.42 eV where it comes nearest. In that state, with one unpaired electron and 44% of the atoms' spin on one Cd, it has 2 Mg at 1.90 Å, where Te had 2 Mg at 2.79 Å and 2 Cd at 2.83 Å (of which 2 Cd are now 3.40 to 4.16 Å away), and lies 1.2 Å off the site. One pair of parabolas doesn't describe so long a move, so the phonons' energy, the Huang–Rhys factor and the barrier can't be trusted. In our tests in GaN, this method's emission peaks were 0.15 to 0.9 eV too low."]}, "run_times": {"this_property": ["Our DFT code, r²SCAN single point, 2 runs (10 atoms): 7 s (25 k-points) and 15 s (128 k-points) on 4 vCPUs (Intel Xeon Platinum 8488C).", "Our DFT code, r²SCAN single point with band energies, 3 runs (10 atoms): from 10 s (25 k-points, bands at 3 k-points) to 24 s (25 k-points, bands at 49 k-points) on 4 vCPUs, summing to 45 s.", "Our DFT code, HSE06 single point (10 atoms, 25 k-points): 37 s on 16 vCPUs (AMD EPYC).", "Our DFT code, r²SCAN DFPT Γ-point phonons, permittivity and Born charges with their ground state (10 atoms, 49 k-points, 200-point k-mesh for the density and further k-points of its own for the field's response): 3.2 min on 4 vCPUs (AMD EPYC 9R45).", "pydefect, finite-size charge corrections, 18 runs: 2 to 4 s each on 4 vCPUs, summing to 49 s.", "Its runs, timed or not, include those on the perfect crystal, and any on an element, but not those behind its hull of competing phases."]}}